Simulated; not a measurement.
{"material": "amorphous Ga₀.₈La₀.₂O₀.₉₁N₀.₃₉ on GaN", "family": "amorphous insulators on GaN and silicon carbide", "design": {"channel": "GaN", "host": "Ga", "guest": "La", "share": 0.2, "nitrogen": 0.3}, "what": "one periodic stack of amorphous Ga₀.₈La₀.₂O₀.₉₁N₀.₃₉ and GaN(0001), with two interfaces", "formula": "Ga164La11H18N143O57", "method": "Quenched from the melt with the learned potential PET-MAD, and partly relaxed in r²SCAN with the channel's inner planes held. The barriers use this stack's line-up, HSE06 edges for the channel, and dielectric-dependent PBE0 edges for the vibrating glass. The channel is two mirrored halves, whose backs are capped with hydrogen and face each other across a gap.", "check_against_measurements": {"summary": "Barriers for holes were compared with 18 photoemission values from three groups, mostly of simple oxides on GaN. A change of insulator within one group's values was 0.63 eV off, against 1.03 eV for predicting no change, but among the metal oxides alone it was hardly better than predicting no change. Barriers for electrons failed the same check (1.6 eV off, no better than no change), and oxynitrides, the interface's own dipole and the other properties are unchecked.", "properties": {"barrier for holes": {"bar": "missed, with an error in a change of 0.63 eV, where 0.5 was allowed and predicting no change gives 1.03", "least_change_taken_as_resolved": "0.65 eV"}}, "failed": {"barrier for electrons": "an error in a change of 1.63 eV, against a bar of 0.50 and 1.60 for predicting no change"}}, "known_limit": "Against 12 measured cases on GaN and SiC, ten of this method's conduction edges were within about 0.8 eV, as often high as low. MgO's was about 3 eV too low, and that of an oxide of Al and Ti 1.5 eV too high. So a change in the barrier for electrons between insulators was no better than predicting none.", "caveats": ["By our own rule, a cell is partly crystallised if its cations' strongest Bragg peak is over half a perfect crystal's. Glassy ones have 0.15 to 0.4 of it, and some lie between.", "The hybrid's gaps of these glasses can miss those of real films by about 2 eV either way. Silica's is 9.9 eV against a measured 8.9 (Afanas'ev and Stesmans, 2000), and MgO's barriers on GaN are 2.3 eV for holes and 0.1 for electrons, against a measured 1.2 and 2.8 (Supardan and colleagues, 2019)."], "against_photoemission": "This very pair wasn't compared. In the check's Ga₂O₃ on GaN, the insulator's conduction edge over the channel's valence edge is 0.38 eV below one group's measured value, and the barrier for holes is within 0.1 eV of one group's measured value. Nitrogen moves the valence edge, and this design may miss by another amount.", "quench_ps": 13.8, "partly_crystallised": false, "strongest_bragg_peak_of_the_cations": 0.293, "barriers_ev": {"electrons": 0.476, "holes": -0.028}, "r2scan_gap_at_one_k_point_ev": 1.22, "largest_force_left_ev_angstrom": 0.109, "structure_from_learned_potential": {"lattice_angstrom": [[9.567, 5.524, 0.0], [-9.567, 5.524, 0.0], [0.0, 0.0, 48.092]], "sites_fractional": [["Ga", 0.9977, 0.4991, 0.5819], ["Ga", 0.1703, 0.8294, 0.5825], ["Ga", 0.9975, 0.9998, 0.5822], ["Ga", 0.1677, 0.3336, 0.5827], ["Ga", 0.3376, 0.6671, 0.5785], ["Ga", 0.3285, 0.1615, 0.5853], ["Ga", 0.4985, 0.5005, 0.5862], ["Ga", 0.6741, 0.8366, 0.5823], ["Ga", 0.5008, 0.001, 0.5807], ["Ga", 0.6706, 0.3385, 0.5831], ["Ga", 0.8373, 0.6683, 0.5865], ["Ga", 0.8367, 0.1645, 0.5824], ["N", 0.1669, 0.6632, 0.5687], ["N", 0.3335, 0.9993, 0.5698], ["N", 0.1665, 0.1667, 0.5703], ["N", 0.3354, 0.4975, 0.5696], ["N", 0.5058, 0.8362, 0.5689], ["N", 0.4985, 0.3325, 0.5724], ["N", 0.6672, 0.6647, 0.5717], ["N", 0.8344, 0.0009, 0.5683], ["N", 0.6698, 0.17, 0.5703], ["N", 0.8336, 0.5027, 0.5696], ["N", 0.0035, 0.8337, 0.5708], ["N", 0.0009, 0.333, 0.5696], ["Ga", 0.1659, 0.6663, 0.5284], ["Ga", 0.3329, 0.0002, 0.5292], ["Ga", 0.1668, 0.1665, 0.5295], ["Ga", 0.3341, 0.4986, 0.529], ["Ga", 0.5018, 0.8344, 0.5284], ["Ga", 0.4994, 0.3333, 0.5305], ["Ga", 0.6668, 0.6656, 0.5304], ["Ga", 0.8334, 0.0001, 0.5284], ["Ga", 0.6677, 0.1678, 0.5293], ["Ga", 0.8332, 0.5009, 0.5293], ["Ga", 0.9998, 0.8326, 0.5299], ["Ga", 0.0003, 0.3334, 0.5291], ["N", 0.0, 0.5, 0.5161], ["N", 0.1667, 0.8333, 0.5161], ["N", 0.0, 0.0, 0.5161], ["N", 0.1667, 0.3333, 0.5161], ["N", 0.3333, 0.6667, 0.5161], ["N", 0.3333, 0.1667, 0.5161], ["N", 0.5, 0.5, 0.5161], ["N", 0.6667, 0.8333, 0.5161], ["N", 0.5, 0.0, 0.5161], ["N", 0.6667, 0.3333, 0.5161], ["N", 0.8333, 0.6667, 0.5161], ["N", 0.8333, 0.1667, 0.5161], ["Ga", 0.0, 0.5, 0.4754], ["Ga", 0.1667, 0.8333, 0.4754], ["Ga", 0.0, 0.0, 0.4754], ["Ga", 0.1667, 0.3333, 0.4754], ["Ga", 0.3333, 0.6667, 0.4754], ["Ga", 0.3333, 0.1667, 0.4754], ["Ga", 0.5, 0.5, 0.4754], ["Ga", 0.6667, 0.8333, 0.4754], ["Ga", 0.5, 0.0, 0.4754], ["Ga", 0.6667, 0.3333, 0.4754], ["Ga", 0.8333, 0.6667, 0.4754], ["Ga", 0.8333, 0.1667, 0.4754], ["N", 0.1667, 0.6667, 0.4621], ["N", 0.3333, 1.0, 0.4621], ["N", 0.1667, 0.1667, 0.4621], ["N", 0.3333, 0.5, 0.4621], ["N", 0.5, 0.8333, 0.4621], ["N", 0.5, 0.3333, 0.4621], ["N", 0.6667, 0.6667, 0.4621], ["N", 0.8333, 1.0, 0.4621], ["N", 0.6667, 0.1667, 0.4621], ["N", 0.8333, 0.5, 0.4621], ["N", 0.0, 0.8333, 0.4621], ["N", 1.0, 0.3333, 0.4621], ["Ga", 0.1667, 0.6667, 0.4214], ["Ga", 0.3333, 1.0, 0.4214], ["Ga", 0.1667, 0.1667, 0.4214], ["Ga", 0.3333, 0.5, 0.4214], ["Ga", 0.5, 0.8333, 0.4214], ["Ga", 0.5, 0.3333, 0.4214], ["Ga", 0.6667, 0.6667, 0.4214], ["Ga", 0.8333, 1.0, 0.4214], ["Ga", 0.6667, 0.1667, 0.4214], ["Ga", 0.8333, 0.5, 0.4214], ["Ga", 0.0, 0.8333, 0.4214], ["Ga", 1.0, 0.3333, 0.4214], ["N", 0.0, 0.5, 0.4081], ["N", 0.1667, 0.8333, 0.4081], ["N", 0.0, 0.0, 0.4081], ["N", 0.1667, 0.3333, 0.4081], ["N", 0.3333, 0.6667, 0.4081], ["N", 0.3333, 0.1667, 0.4081], ["N", 0.5, 0.5, 0.4081], ["N", 0.6667, 0.8333, 0.4081], ["N", 0.5, 0.0, 0.4081], ["N", 0.6667, 0.3333, 0.4081], ["N", 0.8333, 0.6667, 0.4081], ["N", 0.8333, 0.1667, 0.4081], ["Ga", 0.0, 0.5, 0.3674], ["Ga", 0.1667, 0.8333, 0.3674], ["Ga", 0.0, 0.0, 0.3674], ["Ga", 0.1667, 0.3333, 0.3674], ["Ga", 0.3333, 0.6667, 0.3674], ["Ga", 0.3333, 0.1667, 0.3674], ["Ga", 0.5, 0.5, 0.3674], ["Ga", 0.6667, 0.8333, 0.3674], ["Ga", 0.5, 0.0, 0.3674], ["Ga", 0.6667, 0.3333, 0.3674], ["Ga", 0.8333, 0.6667, 0.3674], ["Ga", 0.8333, 0.1667, 0.3674], ["N", 0.1667, 0.6667, 0.3541], ["N", 0.3333, 1.0, 0.3541], ["N", 0.1667, 0.1667, 0.3541], ["N", 0.3333, 0.5, 0.3541], ["N", 0.5, 0.8333, 0.3541], ["N", 0.5, 0.3333, 0.3541], ["N", 0.6667, 0.6667, 0.3541], ["N", 0.8333, 1.0, 0.3541], ["N", 0.6667, 0.1667, 0.3541], ["N", 0.8333, 0.5, 0.3541], ["N", 0.0, 0.8333, 0.3541], ["N", 1.0, 0.3333, 0.3541], ["H", 0.3333, 1.0, 0.3329], ["H", 0.1667, 0.1667, 0.3329], ["H", 0.3333, 0.5, 0.3329], ["H", 0.5, 0.8333, 0.3329], ["H", 0.6667, 0.6667, 0.3329], ["H", 0.6667, 0.1667, 0.3329], ["H", 0.8333, 0.5, 0.3329], ["H", 0.0, 0.8333, 0.3329], ["H", 1.0, 0.3333, 0.3329], ["Ga", 0.0056, 0.4995, 0.997], ["Ga", 0.1693, 0.8325, 0.0006], ["Ga", 0.0089, 0.9991, 0.0031], ["Ga", 0.1686, 0.3327, 0.0004], ["Ga", 0.3368, 0.666, 0.9988], ["Ga", 0.3365, 0.1653, 0.9998], ["Ga", 0.5023, 0.5, 0.9993], ["Ga", 0.6715, 0.8331, 0.0034], ["Ga", 0.5001, 0.9924, 0.9975], ["Ga", 0.6693, 0.3269, 0.9987], ["Ga", 0.832, 0.6628, 0.9989], ["Ga", 0.8365, 0.168, 0.0015], ["N", 0.1699, 0.6657, 0.0125], ["N", 0.3361, 0.9992, 0.0128], ["N", 0.1733, 0.1688, 0.0139], ["N", 0.3362, 0.5, 0.013], ["N", 0.5003, 0.8295, 0.014], ["N", 0.5034, 0.3325, 0.0121], ["N", 0.6684, 0.6619, 0.0141], ["N", 0.8417, 0.0019, 0.0148], ["N", 0.6647, 0.1617, 0.0135], ["N", 0.8359, 0.4972, 0.0117], ["N", 0.9996, 0.8265, 0.0134], ["N", 0.0043, 0.3364, 0.0135], ["Ga", 0.167, 0.6658, 0.0534], ["Ga", 0.3345, 0.0002, 0.0536], ["Ga", 0.1683, 0.1678, 0.0544], ["Ga", 0.3342, 0.5008, 0.0537], ["Ga", 0.4991, 0.8331, 0.054], ["Ga", 0.5009, 0.3335, 0.0533], ["Ga", 0.6669, 0.6653, 0.0543], ["Ga", 0.8343, 0.0008, 0.0549], ["Ga", 0.6657, 0.1657, 0.0537], ["Ga", 0.8339, 0.4993, 0.0529], ["Ga", 0.9995, 0.8314, 0.0542], ["Ga", 0.0007, 0.3345, 0.0539], ["N", 0.0, 0.5, 0.0673], ["N", 0.1667, 0.8333, 0.0673], ["N", 0.0, 0.0, 0.0673], ["N", 0.1667, 0.3333, 0.0673], ["N", 0.3333, 0.6667, 0.0673], ["N", 0.3333, 0.1667, 0.0673], ["N", 0.5, 0.5, 0.0673], ["N", 0.6667, 0.8333, 0.0673], ["N", 0.5, 0.0, 0.0673], ["N", 0.6667, 0.3333, 0.0673], ["N", 0.8333, 0.6667, 0.0673], ["N", 0.8333, 0.1667, 0.0673], ["Ga", 0.0, 0.5, 0.108], ["Ga", 0.1667, 0.8333, 0.108], ["Ga", 0.0, 0.0, 0.108], ["Ga", 0.1667, 0.3333, 0.108], ["Ga", 0.3333, 0.6667, 0.108], ["Ga", 0.3333, 0.1667, 0.108], ["Ga", 0.5, 0.5, 0.108], ["Ga", 0.6667, 0.8333, 0.108], ["Ga", 0.5, 0.0, 0.108], ["Ga", 0.6667, 0.3333, 0.108], ["Ga", 0.8333, 0.6667, 0.108], ["Ga", 0.8333, 0.1667, 0.108], ["N", 0.1667, 0.6667, 0.1213], ["N", 0.3333, 1.0, 0.1213], ["N", 0.1667, 0.1667, 0.1213], ["N", 0.3333, 0.5, 0.1213], ["N", 0.5, 0.8333, 0.1213], ["N", 0.5, 0.3333, 0.1213], ["N", 0.6667, 0.6667, 0.1213], ["N", 0.8333, 1.0, 0.1213], ["N", 0.6667, 0.1667, 0.1213], ["N", 0.8333, 0.5, 0.1213], ["N", 0.0, 0.8333, 0.1213], ["N", 1.0, 0.3333, 0.1213], ["Ga", 0.1667, 0.6667, 0.162], ["Ga", 0.3333, 1.0, 0.162], ["Ga", 0.1667, 0.1667, 0.162], ["Ga", 0.3333, 0.5, 0.162], ["Ga", 0.5, 0.8333, 0.162], ["Ga", 0.5, 0.3333, 0.162], ["Ga", 0.6667, 0.6667, 0.162], ["Ga", 0.8333, 1.0, 0.162], ["Ga", 0.6667, 0.1667, 0.162], ["Ga", 0.8333, 0.5, 0.162], ["Ga", 0.0, 0.8333, 0.162], ["Ga", 1.0, 0.3333, 0.162], ["N", 0.0, 0.5, 0.1753], ["N", 0.1667, 0.8333, 0.1753], ["N", 0.0, 0.0, 0.1753], ["N", 0.1667, 0.3333, 0.1753], ["N", 0.3333, 0.6667, 0.1753], ["N", 0.3333, 0.1667, 0.1753], ["N", 0.5, 0.5, 0.1753], ["N", 0.6667, 0.8333, 0.1753], ["N", 0.5, 0.0, 0.1753], ["N", 0.6667, 0.3333, 0.1753], ["N", 0.8333, 0.6667, 0.1753], ["N", 0.8333, 0.1667, 0.1753], ["Ga", 0.0, 0.5, 0.216], ["Ga", 0.1667, 0.8333, 0.216], ["Ga", 0.0, 0.0, 0.216], ["Ga", 0.1667, 0.3333, 0.216], ["Ga", 0.3333, 0.6667, 0.216], ["Ga", 0.3333, 0.1667, 0.216], ["Ga", 0.5, 0.5, 0.216], ["Ga", 0.6667, 0.8333, 0.216], ["Ga", 0.5, 0.0, 0.216], ["Ga", 0.6667, 0.3333, 0.216], ["Ga", 0.8333, 0.6667, 0.216], ["Ga", 0.8333, 0.1667, 0.216], ["N", 0.1667, 0.6667, 0.2293], ["N", 0.3333, 1.0, 0.2293], ["N", 0.1667, 0.1667, 0.2293], ["N", 0.3333, 0.5, 0.2293], ["N", 0.5, 0.8333, 0.2293], ["N", 0.5, 0.3333, 0.2293], ["N", 0.6667, 0.6667, 0.2293], ["N", 0.8333, 1.0, 0.2293], ["N", 0.6667, 0.1667, 0.2293], ["N", 0.8333, 0.5, 0.2293], ["N", 0.0, 0.8333, 0.2293], ["N", 1.0, 0.3333, 0.2293], ["H", 0.3333, 1.0, 0.2505], ["H", 0.1667, 0.1667, 0.2505], ["H", 0.3333, 0.5, 0.2505], ["H", 0.5, 0.8333, 0.2505], ["H", 0.6667, 0.6667, 0.2505], ["H", 0.6667, 0.1667, 0.2505], ["H", 0.8333, 0.5, 0.2505], ["H", 0.0, 0.8333, 0.2505], ["H", 1.0, 0.3333, 0.2505], ["O", 0.1738, 0.9881, 0.9073], ["Ga", 0.9423, 0.3635, 0.8394], ["La", 0.693, 0.6889, 0.6569], ["N", 0.8403, 0.1609, 0.9626], ["N", 0.3286, 0.3768, 0.6791], ["O", 0.0246, 0.0005, 0.9641], ["O", 0.8047, 0.6397, 0.9586], ["O", 0.7316, 0.6449, 0.8473], ["O", 0.1397, 0.0032, 0.7822], ["O", 0.5034, 0.7632, 0.6657], ["O", 0.1664, 0.717, 0.9063], ["La", 0.3263, 0.7973, 0.7478], ["Ga", 0.4696, 0.7444, 0.8059], ["N", 0.7783, 0.0136, 0.6864], ["Ga", 0.0486, 0.694, 0.7039], ["O", 0.8427, 0.4864, 0.9072], ["O", 0.0462, 0.1208, 0.6681], ["Ga", 0.3035, 0.185, 0.8501], ["O", 0.2838, 0.2486, 0.816], ["Ga", 0.2911, 0.4228, 0.8129], ["Ga", 0.4815, 0.4882, 0.7037], ["O", 0.5193, 0.0029, 0.6201], ["N", 0.2322, 0.9773, 0.8462], ["Ga", 0.7768, 0.1909, 0.6934], ["O", 0.2879, 0.442, 0.908], ["Ga", 0.5193, 0.8229, 0.946], ["N", 0.0113, 0.5155, 0.9567], ["Ga", 0.9729, 0.095, 0.8513], ["Ga", 0.9997, 0.0007, 0.7601], ["Ga", 0.17, 0.2369, 0.6974], ["O", 0.8605, 0.8137, 0.7631], ["Ga", 0.5058, 0.1114, 0.7137], ["Ga", 0.6771, 0.1655, 0.6336], ["O", 0.5798, 0.3261, 0.786], ["O", 0.3615, 0.0372, 0.7425], ["Ga", 0.0863, 0.9056, 0.8154], ["La", 0.3409, 0.2333, 0.7695], ["La", 0.0066, 0.2922, 0.9287], ["O", 0.9086, 0.5557, 0.6813], ["O", 0.1006, 0.4683, 0.8172], ["O", 0.0963, 0.3302, 0.7163], ["Ga", 0.6603, 0.6755, 0.9452], ["O", 0.8136, 0.2855, 0.7805], ["N", 0.003, 0.5012, 0.6222], ["O", 0.5341, 0.8204, 0.7696], ["O", 0.9629, 0.984, 0.6198], ["O", 0.1614, 0.3484, 0.6218], ["N", 0.6944, 0.2646, 0.7213], ["Ga", 0.1769, 0.6867, 0.9454], ["O", 0.92, 0.1062, 0.7663], ["La", 0.6139, 0.6449, 0.7605], ["N", 0.4987, 0.3009, 0.8546], ["Ga", 0.7287, 0.9475, 0.9021], ["N", 0.9977, 0.7066, 0.8052], ["O", 0.1752, 0.8567, 0.6867], ["Ga", 0.6046, 0.2954, 0.8234], ["Ga", 0.5013, 0.328, 0.9466], ["O", 0.0134, 0.6928, 0.8643], ["O", 0.3519, 0.6815, 0.6172], ["Ga", 0.864, 0.5273, 0.6405], ["O", 0.8081, 0.9564, 0.8681], ["O", 0.3343, 0.1648, 0.9598], ["O", 0.3038, 0.1337, 0.6228], ["Ga", 0.872, 0.0404, 0.6444], ["O", 0.1468, 0.206, 0.8665], ["Ga", 0.7668, 0.8206, 0.8413], ["O", 0.0827, 0.7971, 0.737], ["Ga", 0.1767, 0.9991, 0.9448], ["N", 0.505, 0.9781, 0.9581], ["O", 0.6904, 0.3375, 0.623], ["N", 0.4995, 0.4979, 0.9581], ["N", 0.6265, 0.4802, 0.6838], ["O", 0.5295, 0.36, 0.9092], ["La", 0.7312, 0.0565, 0.7932], ["O", 0.1469, 0.6159, 0.7696], ["Ga", 0.1884, 0.3978, 0.8745], ["O", 0.9394, 0.3275, 0.6735], ["N", 0.0201, 0.4002, 0.8774], ["La", 0.0428, 0.3713, 0.7626], ["Ga", 0.1826, 0.6484, 0.633], ["Ga", 0.6676, 0.1369, 0.9477], ["Ga", 0.3328, 0.4962, 0.9455], ["Ga", 0.8703, 0.6027, 0.8363], ["O", 0.1781, 0.3445, 0.9618], ["N", 0.5971, 0.7553, 0.9125], ["O", 0.5031, 0.94, 0.7138], ["O", 0.5712, 0.6932, 0.7136], ["O", 0.4675, 0.4284, 0.7393], ["N", 0.3298, 0.7885, 0.814], ["Ga", 0.9978, 0.3389, 0.6362], ["Ga", 0.0148, 0.5615, 0.8893], ["O", 0.9017, 0.1839, 0.8305], ["N", 0.8428, 0.1695, 0.623], ["N", 0.689, 0.8354, 0.9647], ["N", 0.0957, 0.0674, 0.7222], ["O", 0.9506, 0.9444, 0.8284], ["Ga", 0.7232, 0.3546, 0.7606], ["Ga", 0.212, 0.9851, 0.7162], ["O", 0.2292, 0.3661, 0.7767], ["O", 0.9018, 0.8349, 0.679], ["O", 0.1895, 0.8092, 0.6211], ["O", 0.6434, 0.8483, 0.8219], ["Ga", 0.1028, 0.4613, 0.6924], ["Ga", 0.1528, 0.8594, 0.8823], ["Ga", 0.3789, 0.9575, 0.8296], ["O", 0.9067, 0.0482, 0.9178], ["O", 0.4596, 0.5759, 0.8005], ["Ga", 0.5081, 0.8379, 0.6326], ["O", 0.3321, 0.4866, 0.8501], ["N", 0.8444, 0.6683, 0.6254], ["O", 0.171, 0.8411, 0.9614], ["Ga", 0.9442, 0.6984, 0.7645], ["O", 0.6775, 0.8574, 0.6211], ["O", 0.4749, 0.494, 0.6256], ["Ga", 0.933, 0.9898, 0.6979], ["Ga", 0.8355, 0.4929, 0.9461], ["La", 0.4737, 0.2751, 0.6557], ["O", 0.6876, 0.0991, 0.9081], ["La", 0.5182, 0.5188, 0.8798], ["Ga", 0.5918, 0.8586, 0.6973], ["La", 0.6603, 0.2804, 0.8858], ["O", 0.5541, 0.0991, 0.823], ["O", 0.21, 0.5441, 0.6607], ["O", 0.1493, 0.6093, 0.7143], ["N", 0.7939, 0.4061, 0.8396], ["Ga", 0.8574, 0.9985, 0.9543], ["Ga", 0.3137, 0.4604, 0.6457], ["Ga", 0.7482, 0.4637, 0.7081], ["La", 0.1061, 0.9332, 0.647], ["N", 0.8045, 0.537, 0.7454], ["Ga", 0.1417, 0.6483, 0.8068], ["N", 0.3365, 0.6658, 0.9572], ["O", 0.6302, 0.1658, 0.6695], ["O", 0.368, 0.1264, 0.6931], ["N", 0.6672, 0.3166, 0.9572]]}, "structure_after_r2scan": {"lattice_angstrom": [[9.567, 5.524, 0.0], [-9.567, 5.524, 0.0], [0.0, 0.0, 48.092]], "sites_fractional": [["Ga", 0.9959, 0.5011, 0.5816], ["Ga", 0.1658, 0.8316, 0.5835], ["Ga", 0.9944, 0.9969, 0.5849], ["Ga", 0.1663, 0.3352, 0.5839], ["Ga", 0.3339, 0.6672, 0.579], ["Ga", 0.3309, 0.1663, 0.5851], ["Ga", 0.4971, 0.5037, 0.587], ["Ga", 0.6699, 0.8347, 0.5819], ["Ga", 0.4985, 0.0004, 0.5811], ["Ga", 0.6689, 0.3383, 0.5831], ["Ga", 0.829, 0.6645, 0.5857], ["Ga", 0.8347, 0.1641, 0.5827], ["N", 0.1653, 0.6668, 0.5689], ["N", 0.3313, 0.0002, 0.5702], ["N", 0.1633, 0.1661, 0.5715], ["N", 0.3326, 0.4983, 0.5699], ["N", 0.5019, 0.8355, 0.5687], ["N", 0.4987, 0.3361, 0.5721], ["N", 0.6627, 0.6644, 0.5706], ["N", 0.8346, 0.0006, 0.5691], ["N", 0.6677, 0.1688, 0.5702], ["N", 0.8314, 0.5015, 0.569], ["N", 0.9988, 0.8328, 0.5712], ["N", 0.9996, 0.3338, 0.5699], ["Ga", 0.1659, 0.667, 0.5287], ["Ga", 0.3325, 0.0002, 0.5295], ["Ga", 0.1658, 0.1662, 0.5303], ["Ga", 0.3338, 0.4986, 0.5293], ["Ga", 0.5012, 0.8342, 0.5285], ["Ga", 0.4996, 0.3343, 0.5306], ["Ga", 0.6659, 0.6653, 0.5301], ["Ga", 0.8341, 0.0002, 0.529], ["Ga", 0.6675, 0.1677, 0.5293], ["Ga", 0.8328, 0.5007, 0.5291], ["Ga", 0.9992, 0.833, 0.5303], ["Ga", 0.0004, 0.3334, 0.5294], ["N", 0.0, 0.5, 0.5161], ["N", 0.1667, 0.8333, 0.5161], ["N", 0.0, 0.0, 0.5161], ["N", 0.1667, 0.3333, 0.5161], ["N", 0.3333, 0.6667, 0.5161], ["N", 0.3333, 0.1667, 0.5161], ["N", 0.5, 0.5, 0.5161], ["N", 0.6667, 0.8333, 0.5161], ["N", 0.5, 0.0, 0.5161], ["N", 0.6667, 0.3333, 0.5161], ["N", 0.8333, 0.6667, 0.5161], ["N", 0.8333, 0.1667, 0.5161], ["Ga", 0.0, 0.5, 0.4754], ["Ga", 0.1667, 0.8333, 0.4754], ["Ga", 0.0, 0.0, 0.4754], ["Ga", 0.1667, 0.3333, 0.4754], ["Ga", 0.3333, 0.6667, 0.4754], ["Ga", 0.3333, 0.1667, 0.4754], ["Ga", 0.5, 0.5, 0.4754], ["Ga", 0.6667, 0.8333, 0.4754], ["Ga", 0.5, 0.0, 0.4754], ["Ga", 0.6667, 0.3333, 0.4754], ["Ga", 0.8333, 0.6667, 0.4754], ["Ga", 0.8333, 0.1667, 0.4754], ["N", 0.1667, 0.6667, 0.4621], ["N", 0.3333, 1.0, 0.4621], ["N", 0.1667, 0.1667, 0.4621], ["N", 0.3333, 0.5, 0.4621], ["N", 0.5, 0.8333, 0.4621], ["N", 0.5, 0.3333, 0.4621], ["N", 0.6667, 0.6667, 0.4621], ["N", 0.8333, 1.0, 0.4621], ["N", 0.6667, 0.1667, 0.4621], ["N", 0.8333, 0.5, 0.4621], ["N", 0.0, 0.8333, 0.4621], ["N", 1.0, 0.3333, 0.4621], ["Ga", 0.1667, 0.6667, 0.4214], ["Ga", 0.3333, 1.0, 0.4214], ["Ga", 0.1667, 0.1667, 0.4214], ["Ga", 0.3333, 0.5, 0.4214], ["Ga", 0.5, 0.8333, 0.4214], ["Ga", 0.5, 0.3333, 0.4214], ["Ga", 0.6667, 0.6667, 0.4214], ["Ga", 0.8333, 1.0, 0.4214], ["Ga", 0.6667, 0.1667, 0.4214], ["Ga", 0.8333, 0.5, 0.4214], ["Ga", 0.0, 0.8333, 0.4214], ["Ga", 1.0, 0.3333, 0.4214], ["N", 0.0, 0.5, 0.4081], ["N", 0.1667, 0.8333, 0.4081], ["N", 0.0, 0.0, 0.4081], ["N", 0.1667, 0.3333, 0.4081], ["N", 0.3333, 0.6667, 0.4081], ["N", 0.3333, 0.1667, 0.4081], ["N", 0.5, 0.5, 0.4081], ["N", 0.6667, 0.8333, 0.4081], ["N", 0.5, 0.0, 0.4081], ["N", 0.6667, 0.3333, 0.4081], ["N", 0.8333, 0.6667, 0.4081], ["N", 0.8333, 0.1667, 0.4081], ["Ga", 0.0, 0.5, 0.3674], ["Ga", 0.1667, 0.8333, 0.3674], ["Ga", 0.0, 0.0, 0.3674], ["Ga", 0.1667, 0.3333, 0.3674], ["Ga", 0.3333, 0.6667, 0.3674], ["Ga", 0.3333, 0.1667, 0.3674], ["Ga", 0.5, 0.5, 0.3674], ["Ga", 0.6667, 0.8333, 0.3674], ["Ga", 0.5, 0.0, 0.3674], ["Ga", 0.6667, 0.3333, 0.3674], ["Ga", 0.8333, 0.6667, 0.3674], ["Ga", 0.8333, 0.1667, 0.3674], ["N", 0.1667, 0.6667, 0.3541], ["N", 0.3333, 1.0, 0.3541], ["N", 0.1667, 0.1667, 0.3541], ["N", 0.3333, 0.5, 0.3541], ["N", 0.5, 0.8333, 0.3541], ["N", 0.5, 0.3333, 0.3541], ["N", 0.6667, 0.6667, 0.3541], ["N", 0.8333, 1.0, 0.3541], ["N", 0.6667, 0.1667, 0.3541], ["N", 0.8333, 0.5, 0.3541], ["N", 0.0, 0.8333, 0.3541], ["N", 1.0, 0.3333, 0.3541], ["H", 0.3333, 1.0, 0.3329], ["H", 0.1667, 0.1667, 0.3329], ["H", 0.3333, 0.5, 0.3329], ["H", 0.5, 0.8333, 0.3329], ["H", 0.6667, 0.6667, 0.3329], ["H", 0.6667, 0.1667, 0.3329], ["H", 0.8333, 0.5, 0.3329], ["H", 0.0, 0.8333, 0.3329], ["H", 1.0, 0.3333, 0.3329], ["Ga", 0.0038, 0.5011, 0.997], ["Ga", 0.1676, 0.8342, 0.0007], ["Ga", 0.0063, 0.0005, 0.0026], ["Ga", 0.1664, 0.3335, 0.0003], ["Ga", 0.3343, 0.6674, 0.9988], ["Ga", 0.3352, 0.1668, 0.9999], ["Ga", 0.5, 0.5019, 0.9994], ["Ga", 0.6702, 0.8346, 0.0032], ["Ga", 0.4985, 0.9936, 0.9976], ["Ga", 0.6674, 0.3284, 0.9987], ["Ga", 0.83, 0.6641, 0.999], ["Ga", 0.8351, 0.1691, 0.0011], ["N", 0.1681, 0.6673, 0.0126], ["N", 0.3349, 0.0007, 0.0129], ["N", 0.1714, 0.1695, 0.0138], ["N", 0.3339, 0.501, 0.0131], ["N", 0.499, 0.8306, 0.014], ["N", 0.5021, 0.3342, 0.0122], ["N", 0.667, 0.6634, 0.0141], ["N", 0.8401, 0.0033, 0.0148], ["N", 0.6638, 0.1633, 0.0134], ["N", 0.8344, 0.4986, 0.0118], ["N", 0.9978, 0.8284, 0.0133], ["N", 0.0026, 0.3374, 0.0135], ["Ga", 0.1667, 0.666, 0.0534], ["Ga", 0.3344, 0.0004, 0.0536], ["Ga", 0.1679, 0.1679, 0.0543], ["Ga", 0.3337, 0.5008, 0.0536], ["Ga", 0.4989, 0.8332, 0.054], ["Ga", 0.5007, 0.3337, 0.0533], ["Ga", 0.6668, 0.6656, 0.0542], ["Ga", 0.8343, 0.0011, 0.0547], ["Ga", 0.6655, 0.1659, 0.0536], ["Ga", 0.8338, 0.4996, 0.0529], ["Ga", 0.9992, 0.8317, 0.0541], ["Ga", 0.0005, 0.3346, 0.0537], ["N", 0.0, 0.5, 0.0673], ["N", 0.1667, 0.8333, 0.0673], ["N", 0.0, 0.0, 0.0673], ["N", 0.1667, 0.3333, 0.0673], ["N", 0.3333, 0.6667, 0.0673], ["N", 0.3333, 0.1667, 0.0673], ["N", 0.5, 0.5, 0.0673], ["N", 0.6667, 0.8333, 0.0673], ["N", 0.5, 0.0, 0.0673], ["N", 0.6667, 0.3333, 0.0673], ["N", 0.8333, 0.6667, 0.0673], ["N", 0.8333, 0.1667, 0.0673], ["Ga", 0.0, 0.5, 0.108], ["Ga", 0.1667, 0.8333, 0.108], ["Ga", 0.0, 0.0, 0.108], ["Ga", 0.1667, 0.3333, 0.108], ["Ga", 0.3333, 0.6667, 0.108], ["Ga", 0.3333, 0.1667, 0.108], ["Ga", 0.5, 0.5, 0.108], ["Ga", 0.6667, 0.8333, 0.108], ["Ga", 0.5, 0.0, 0.108], ["Ga", 0.6667, 0.3333, 0.108], ["Ga", 0.8333, 0.6667, 0.108], ["Ga", 0.8333, 0.1667, 0.108], ["N", 0.1667, 0.6667, 0.1213], ["N", 0.3333, 1.0, 0.1213], ["N", 0.1667, 0.1667, 0.1213], ["N", 0.3333, 0.5, 0.1213], ["N", 0.5, 0.8333, 0.1213], ["N", 0.5, 0.3333, 0.1213], ["N", 0.6667, 0.6667, 0.1213], ["N", 0.8333, 1.0, 0.1213], ["N", 0.6667, 0.1667, 0.1213], ["N", 0.8333, 0.5, 0.1213], ["N", 0.0, 0.8333, 0.1213], ["N", 1.0, 0.3333, 0.1213], ["Ga", 0.1667, 0.6667, 0.162], ["Ga", 0.3333, 1.0, 0.162], ["Ga", 0.1667, 0.1667, 0.162], ["Ga", 0.3333, 0.5, 0.162], ["Ga", 0.5, 0.8333, 0.162], ["Ga", 0.5, 0.3333, 0.162], ["Ga", 0.6667, 0.6667, 0.162], ["Ga", 0.8333, 1.0, 0.162], ["Ga", 0.6667, 0.1667, 0.162], ["Ga", 0.8333, 0.5, 0.162], ["Ga", 0.0, 0.8333, 0.162], ["Ga", 1.0, 0.3333, 0.162], ["N", 0.0, 0.5, 0.1753], ["N", 0.1667, 0.8333, 0.1753], ["N", 0.0, 0.0, 0.1753], ["N", 0.1667, 0.3333, 0.1753], ["N", 0.3333, 0.6667, 0.1753], ["N", 0.3333, 0.1667, 0.1753], ["N", 0.5, 0.5, 0.1753], ["N", 0.6667, 0.8333, 0.1753], ["N", 0.5, 0.0, 0.1753], ["N", 0.6667, 0.3333, 0.1753], ["N", 0.8333, 0.6667, 0.1753], ["N", 0.8333, 0.1667, 0.1753], ["Ga", 0.0, 0.5, 0.216], ["Ga", 0.1667, 0.8333, 0.216], ["Ga", 0.0, 0.0, 0.216], ["Ga", 0.1667, 0.3333, 0.216], ["Ga", 0.3333, 0.6667, 0.216], ["Ga", 0.3333, 0.1667, 0.216], ["Ga", 0.5, 0.5, 0.216], ["Ga", 0.6667, 0.8333, 0.216], ["Ga", 0.5, 0.0, 0.216], ["Ga", 0.6667, 0.3333, 0.216], ["Ga", 0.8333, 0.6667, 0.216], ["Ga", 0.8333, 0.1667, 0.216], ["N", 0.1667, 0.6667, 0.2293], ["N", 0.3333, 1.0, 0.2293], ["N", 0.1667, 0.1667, 0.2293], ["N", 0.3333, 0.5, 0.2293], ["N", 0.5, 0.8333, 0.2293], ["N", 0.5, 0.3333, 0.2293], ["N", 0.6667, 0.6667, 0.2293], ["N", 0.8333, 1.0, 0.2293], ["N", 0.6667, 0.1667, 0.2293], ["N", 0.8333, 0.5, 0.2293], ["N", 0.0, 0.8333, 0.2293], ["N", 1.0, 0.3333, 0.2293], ["H", 0.3333, 1.0, 0.2505], ["H", 0.1667, 0.1667, 0.2505], ["H", 0.3333, 0.5, 0.2505], ["H", 0.5, 0.8333, 0.2505], ["H", 0.6667, 0.6667, 0.2505], ["H", 0.6667, 0.1667, 0.2505], ["H", 0.8333, 0.5, 0.2505], ["H", 0.0, 0.8333, 0.2505], ["H", 1.0, 0.3333, 0.2505], ["O", 0.1749, 0.9963, 0.9077], ["Ga", 0.935, 0.3747, 0.8391], ["La", 0.716, 0.7148, 0.6581], ["N", 0.8369, 0.161, 0.9623], ["N", 0.3293, 0.3977, 0.6802], ["O", 0.0209, 0.0031, 0.9636], ["O", 0.8001, 0.6409, 0.9591], ["O", 0.7258, 0.6576, 0.847], ["O", 0.1334, 0.0218, 0.783], ["O", 0.5055, 0.7667, 0.666], ["O", 0.1592, 0.7234, 0.9066], ["La", 0.3148, 0.8032, 0.741], ["Ga", 0.4537, 0.7597, 0.805], ["N", 0.7849, 0.0186, 0.6857], ["Ga", 0.0241, 0.7209, 0.7031], ["O", 0.8367, 0.4925, 0.9074], ["O", 0.0537, 0.1301, 0.6697], ["Ga", 0.293, 0.199, 0.8496], ["O", 0.2714, 0.2669, 0.8164], ["Ga", 0.2646, 0.4352, 0.8123], ["Ga", 0.4807, 0.5133, 0.7048], ["O", 0.5169, 0.9995, 0.6203], ["N", 0.2248, 0.9921, 0.8464], ["Ga", 0.7719, 0.1977, 0.6937], ["O", 0.2776, 0.4475, 0.9083], ["Ga", 0.5149, 0.8248, 0.9459], ["N", 0.0076, 0.5182, 0.9568], ["Ga", 0.9599, 0.1054, 0.851], ["Ga", 0.9936, 0.0229, 0.7616], ["Ga", 0.1704, 0.261, 0.6991], ["O", 0.855, 0.8337, 0.7638], ["Ga", 0.502, 0.1283, 0.7112], ["Ga", 0.6719, 0.1625, 0.6341], ["O", 0.5735, 0.3445, 0.7863], ["O", 0.3656, 0.0593, 0.7411], ["Ga", 0.0824, 0.9197, 0.8157], ["La", 0.3339, 0.2533, 0.7704], ["La", 0.0028, 0.2945, 0.928], ["O", 0.9026, 0.5644, 0.6793], ["O", 0.0962, 0.4804, 0.817], ["O", 0.0825, 0.3472, 0.7149], ["Ga", 0.6555, 0.6766, 0.9449], ["O", 0.8082, 0.3062, 0.7808], ["N", 0.0003, 0.5092, 0.6215], ["O", 0.5093, 0.8411, 0.7692], ["O", 0.9678, 0.9789, 0.6234], ["O", 0.1585, 0.3577, 0.623], ["N", 0.6911, 0.2815, 0.7204], ["Ga", 0.1728, 0.6897, 0.945], ["O", 0.9032, 0.1202, 0.764], ["La", 0.6051, 0.6685, 0.7628], ["N", 0.4899, 0.3112, 0.8545], ["Ga", 0.7179, 0.9514, 0.9011], ["N", 0.9951, 0.7206, 0.8051], ["O", 0.1917, 0.8705, 0.6901], ["Ga", 0.5992, 0.3113, 0.8235], ["Ga", 0.4985, 0.3332, 0.9465], ["O", 0.0054, 0.7032, 0.8648], ["O", 0.3422, 0.6847, 0.6178], ["Ga", 0.8594, 0.53, 0.64], ["O", 0.783, 0.966, 0.8654], ["O", 0.3329, 0.1681, 0.9601], ["O", 0.3235, 0.1543, 0.6229], ["Ga", 0.8894, 0.0591, 0.6461], ["O", 0.1331, 0.2151, 0.8671], ["Ga", 0.759, 0.832, 0.8392], ["O", 0.0783, 0.8187, 0.738], ["Ga", 0.175, 0.0027, 0.945], ["N", 0.5031, 0.9809, 0.9584], ["O", 0.6873, 0.3325, 0.6223], ["N", 0.4944, 0.5011, 0.9586], ["N", 0.6279, 0.5078, 0.6855], ["O", 0.5273, 0.3724, 0.9095], ["La", 0.7181, 0.0726, 0.7918], ["O", 0.1732, 0.6423, 0.7713], ["Ga", 0.1813, 0.4088, 0.8744], ["O", 0.9265, 0.333, 0.6719], ["N", 0.0123, 0.4089, 0.8774], ["La", 0.0337, 0.3957, 0.7612], ["Ga", 0.1753, 0.6582, 0.6338], ["Ga", 0.6638, 0.1407, 0.9474], ["Ga", 0.3274, 0.4987, 0.9455], ["Ga", 0.8654, 0.6157, 0.8363], ["O", 0.1725, 0.3465, 0.9619], ["N", 0.5902, 0.7591, 0.9126], ["O", 0.5141, 0.9648, 0.7122], ["O", 0.5616, 0.7124, 0.716], ["O", 0.4595, 0.4503, 0.7405], ["N", 0.3237, 0.7949, 0.8223], ["Ga", 0.9912, 0.346, 0.6354], ["Ga", 0.0083, 0.5704, 0.8892], ["O", 0.8913, 0.1948, 0.8298], ["N", 0.8412, 0.17, 0.6232], ["N", 0.6858, 0.8369, 0.9645], ["N", 0.1006, 0.0931, 0.7241], ["O", 0.9467, 0.9552, 0.8298], ["Ga", 0.7157, 0.3729, 0.7608], ["Ga", 0.2081, 0.0023, 0.7187], ["O", 0.2005, 0.3618, 0.7762], ["O", 0.9267, 0.8344, 0.6865], ["O", 0.1753, 0.8167, 0.6225], ["O", 0.6458, 0.846, 0.8141], ["Ga", 0.0773, 0.477, 0.6919], ["Ga", 0.147, 0.8697, 0.8816], ["Ga", 0.3745, 0.9734, 0.8312], ["O", 0.897, 0.0461, 0.9163], ["O", 0.4303, 0.5856, 0.7983], ["Ga", 0.5067, 0.8342, 0.6324], ["O", 0.3241, 0.4965, 0.8501], ["N", 0.8061, 0.6436, 0.6238], ["O", 0.1684, 0.8442, 0.9617], ["Ga", 0.9381, 0.7188, 0.7649], ["O", 0.6696, 0.8481, 0.6199], ["O", 0.4667, 0.5014, 0.6259], ["Ga", 0.9399, 0.9986, 0.6998], ["Ga", 0.8318, 0.4957, 0.9461], ["La", 0.4898, 0.3118, 0.6559], ["O", 0.6813, 0.1067, 0.9079], ["La", 0.5114, 0.5284, 0.8786], ["Ga", 0.5942, 0.8728, 0.6968], ["La", 0.652, 0.2878, 0.8857], ["O", 0.5483, 0.1143, 0.823], ["O", 0.2031, 0.5617, 0.6624], ["O", 0.1021, 0.6094, 0.7161], ["N", 0.7878, 0.4191, 0.84], ["Ga", 0.8527, 0.9985, 0.9531], ["Ga", 0.3106, 0.4784, 0.6471], ["Ga", 0.7466, 0.479, 0.7084], ["La", 0.157, 0.9812, 0.6518], ["N", 0.8034, 0.5554, 0.7454], ["Ga", 0.1444, 0.668, 0.8077], ["N", 0.3322, 0.6687, 0.9575], ["O", 0.6261, 0.1703, 0.6696], ["O", 0.3627, 0.1405, 0.6894], ["N", 0.6636, 0.3195, 0.9575]]}, "definitions": "The barrier for holes is the channel's valence edge less the insulator's, and that for electrons is the insulator's conduction edge less the channel's. By our own rule, the glass's valence edge passes over one filled level for every 20 anions, which in oxides usually puts it 0.2 to 0.7 eV under the highest, and with nitrogen can put it further. Its conduction edge passes over up to as many empty levels that are spread over fewer than ten atoms.", "run_times": ["r²SCAN and HSE06 on the channel's crystal (4 atoms): 11 s on 16 vCPUs (Intel Xeon).", "melt, quench and vibrations of the glass with PET-MAD, 6 runs (115 atoms): 2,557 to 3,181 s each on 4 vCPUs (AMD EPYC).", "r²SCAN relaxation of the glass in the DFT code, 6 runs (115 atoms): 214 to 681 s each on 16 vCPUs (Intel Xeon).", "levels of the glass in the DFT code, once with HSE06 and twice with dielectric-dependent PBE0, 6 runs (115 atoms): 589 to 1,550 s each on 16 vCPUs (Intel Xeon).", "melt and quench of the insulator on the channel with PET-MAD, 10 runs (303 atoms): 1,294 to 3,641 s each on 16 vCPUs (AMD EPYC).", "r²SCAN relaxation of the stack in the DFT code, 10 runs (393 atoms): 434 to 1,323 s each on 16 vCPUs (Intel Xeon)."]}